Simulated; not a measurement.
{"formula": "NbFe2Ni9", "space_group": "P4/mmm", "property": "Bader charges", "method": {"name": "r²SCAN, with Bader's analysis of the density", "program": "our DFT code", "known_error": "In our tests on over 100 crystals, our DFT code's and VASP's mean charges of an element differed by 0.01 e in the median, and by about 0.3 e at most, in perchlorates, where our DFT code's match a calculation with all the electrons."}, "notes": ["Sites are numbered by element in the order of the structure's list, and are given only where an element's atoms differ by 0.05 e or more.", "A Bader charge is not an oxidation state: in a salt it's usually smaller, and in an alloy it also counts how the atoms share the space.", "Our own script averages the atoms' charges, and gives any maximum of the density on a bond between two like atoms of a non-metal or metalloid to those atoms.", "Electrons between the atoms, as in an electride, count as an atom's unless the density has a maximum there.", "The remaining notes are on the crystal's structure and ground state.", "r²SCAN puts the magnetic metals Cr, Fe and Co too low in energy beside many of their compounds, so one that has been made can seem unstable, most of all where that element is among its competing phases.", "r²SCAN can give a metal moments that are too large, or that the real one lacks, and can choose the wrong order."], "caution": "The crystal's structure or ground state is in some doubt; see the notes after the results.", "structure": {"cell": {"a": 3.565, "c": 10.636}, "sites": [["Nb", "1a", 0, 0, 0], ["Fe", "2g", 0, 0, 0.3397], ["Ni", "1c", 0.5, 0.5, 0], ["Ni", "2e", 0, 0.5, 0.5], ["Ni", "2h", 0.5, 0.5, 0.3365], ["Ni", "4i", 0, 0.5, 0.1733]], "relaxed_in": "r²SCAN", "starting_structure": "a calculated one from the Alexandria database"}, "values": {"mean_charges_e": {"Nb": 1.27, "Fe": 0.54, "Ni": -0.26}, "charges_of_unlike_sites_e": {"Ni1": -0.44, "Ni2": -0.19, "Ni3": -0.17, "Ni4": -0.3}, "mean_basin_volumes_Å3": {"Nb": 12.0, "Fe": 10.2, "Ni": 11.4}}, "ground_state": {"method": "r²SCAN", "program": "our DFT code", "energy_above_hull_meV_per_atom": 29, "magnetic_order": "antiferromagnetic", "kind_of_order_is_decided_in_this_method": false}, "notes_on_the_results": {"notes": ["The remaining notes are on the crystal's structure and ground state.", "The magnetic order is undecided, since the lowest states are too close to rank with confidence."]}, "run_times": {"this_property": ["Our DFT code, r²SCAN single point with Bader charges (24 atoms, 392 k-points, spin-polarised): 95 s on 16 vCPUs (Intel Xeon)."]}}